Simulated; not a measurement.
{"formula": "Na2Ag2HfSe4", "space_group": "C2/m", "property": "electric field gradients and quadrupole couplings", "method": {"name": "r²SCAN", "program": "dft", "known_error": "In our tests on 74 crystals, 83 quadrupole couplings of various elements lay typically 10% from the measured ones, and within 25% four times in five, though small ones can be far off."}, "notes": ["The gradients are for atoms at rest. Vzz is the tensor's principal value of largest size. A coupling is the size of eQVzz/h, for the isotope's tabulated quadrupole moment Q (Stone, IAEA, INDC(NDS)-0833, 2021). A site's number counts its element's sites in the structure's order.", "Spin–orbit coupling is left out, which can move the gradients at and beside Hf. In our tests it moved some heavy elements' by next to nothing, and Bi's in Bi₂Se₃ by over half.", "The remaining notes are on the crystal's structure and ground state.", "r²SCAN puts Cu's and Ag's filled d levels too high, so such a compound's gap is typically 0.6 to 1.1 eV too narrow, and can close."], "caution": "Some of these results are doubtful; see the notes after them.", "values": {"sites": {"Na": {"Vzz_1e21_V_per_m2": 0.67, "asymmetry": 0.53, "Vzz_axis": "at 79° to its shortest bond (to Se)", "isotope": "23Na", "quadrupole_coupling_size_MHz": 1.68, "highest_NQR_line_MHz": 0.875}, "Ag": {"Vzz_1e21_V_per_m2": -2.59, "asymmetry": 0.29}, "Hf": {"Vzz_1e21_V_per_m2": -9.4, "asymmetry": 0.93, "isotope": "177Hf", "quadrupole_coupling_size_MHz": 766, "highest_NQR_line_MHz": 149}, "Se1": {"Vzz_1e21_V_per_m2": 12.9, "asymmetry": 0.46}, "Se2": {"Vzz_1e21_V_per_m2": -4.13, "asymmetry": 0.03}}}, "structure": {"cell": {"a": 15.444, "b": 3.983, "c": 7.71, "beta": 117.86}, "sites": [["Na", "4i", 0.1508, 0, 0.554], ["Ag", "4i", 0.3214, 0, 0.0463], ["Hf", "2a", 0, 0, 0], ["Se", "4i", 0.1987, 0, 0.2128], ["Se", "4i", 0.49, 0, 0.748]], "relaxed_in": "r²SCAN", "starting_structure": "a calculated one from the Alexandria database"}, "ground_state": {"method": "r²SCAN", "program": "dft", "energy_above_hull_meV_per_atom": 73, "magnetic_order": "none"}, "notes_on_the_results": {"notes": ["Where the asymmetry is near 1, Vzz's sign and axis say little."]}, "run_times": {"this_property": ["r²SCAN single point with electric field gradients (9 atoms, 200 k-points): 30 s on 4 vCPUs (Intel Xeon)."]}}